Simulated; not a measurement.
{"formula": "Na2CaPbCl6", "space_group": "R3", "property": "effective masses", "method": {"name": "r²SCAN+rVV10 without spin–orbit coupling or phonons, as the bare bands' conductivity masses, averaged over each edge's carriers at 300 K", "program": "The DFT code and BoltzTraP2 26.3.1"}, "notes": ["A carrier's mass is the harmonic mean over directions.", "The distance to the next band is the least at one k-point, among the states within 0.1 eV of the edge.", "Spin–orbit coupling on its heavy atoms can change the masses markedly.", "Coordinates of k are in the reciprocal axes of the conventional cell.", "The remaining notes are on the crystal's structure and ground state.", "Without spin–orbit coupling, the gap in r²SCAN+rVV10 of a halide of Tl or Pb is typically about 10% too narrow.", "With spin–orbit coupling a gap in r²SCAN+rVV10 is usually too narrow, so it needn't be nearer the real one than the gap without."], "caution": "Some of these results are doubtful; see the notes after them.", "structure": {"cell": {"a": 7.03, "c": 18.777}, "sites": [["Na", "3a", 0, 0, 0], ["Na", "3a", 0, 0, 0.4954], ["Ca", "3a", 0, 0, 0.6953], ["Pb", "3a", 0, 0, 0.2001], ["Cl", "9b", 0.0195, 0.3053, 0.5986], ["Cl", "9b", 0.0245, 0.6704, 0.7631]], "relaxed_in": "r²SCAN+rVV10", "starting_structure": "a calculated one from the Alexandria database"}, "values": {"electron_mass_mₑ": 1.5, "electron_masses_by_direction_mₑ": {"in the ab plane": 1.4, "along c": 2.1}, "electron_density_of_states_mass_mₑ": 1.5, "effective_density_of_conduction_states_at_300_K_per_cm3": 4.5e+19, "conduction_bottom_at": "zone-boundary point k = (0, 0, 1.5)", "distance_to_the_next_conduction_band_eV": 0.51, "hole_mass_mₑ": 6.2, "hole_masses_by_direction_mₑ": {"in the ab plane": 4.8, "along c": 15}, "hole_density_of_states_mass_mₑ": 9.7, "effective_density_of_valence_states_at_300_K_per_cm3": 7.5e+20, "valence_top_at": "zone-boundary point k = (0, 0, 1.5)", "distance_to_the_next_valence_band_eV": 0.68}, "ground_state": {"method": "r²SCAN+rVV10", "program": "dft", "energy_above_hull_meV_per_atom": 32, "magnetic_order": "none"}, "notes_on_the_results": {"on_the_method": {"known_error": "We have no test on bands as narrow as its holes', whose masses depend strongly on the functional, and whose real carriers often hop as small polarons."}}, "run_times": {"this_property": ["r²SCAN+rVV10 single point with band energies, 2 runs (10 atoms, 50 k-points): 29 s (bands at 40 k-points) and 29 s (bands at 38 k-points) on 4 vCPUs (Intel Xeon).", "r²SCAN+rVV10 single point with band energies, 3 runs (10 atoms, 50 k-points): from 10 s to 25 s (both of those: bands at 320 k-points) on 16 vCPUs, summing to 47 s.", "BoltzTraP2, band interpolation and Boltzmann transport (10 atoms, 3 bands, 322 irreducible k-points): 4 s on 4 vCPUs (AMD EPYC).", "Together these used 17 vCPU-minutes."]}}